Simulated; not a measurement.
{"material": "Ti(0001) on NaCl(110) (rock salt structure)", "family": "metal films on oxides and halides", "design": {"metal": "Ti(0001)", "substrate": "NaCl(110)"}, "interface": "Ti(0001) on NaCl(110) (rock salt structure)", "metal_structure": "hcp", "model": "A clean film on a clean face, at 0 K. It is strained to a common cell with at least six of its atoms to a layer, and never to a smaller one or a multiple of that, even where the two lattices match, so it usually meets the face at many different sites. The work of adhesion is the work to part them, or twice the metal's surface energy if that is less. The contact angle follows from it by the Young–Dupré equation.", "method": "r²SCAN+rVV10 with PAW at 450 eV, in the DFT code. The learned potential PET-MAD searched for the face's reconstruction and the film's placing, and DFT relaxed the lowest that it found, with the ceramic's lower half held and the film's outer layers rigid. There is no dipole correction. Each material's crystal and surface energy, and an insulator's band edges, were calculated once beforehand, and aren't among this design's timed runs.", "check_against_measurements": {"summary": "The work of adhesion was compared with published wetting, mostly read at second hand (Harding 1970, Ogino 1973, Li 1992, Gladkikh 2015, and others). Nearly all is of liquid drops, whose works were divided by 0.78, the median ratio of the liquids' measured tensions to the calculated surface energies. On 46 pairs, changes were 0.73 J/m² off, against 0.84 for predicting none, but changes of substrate alone were no better than predicting none, and Fe, Co and Ni on silica came out about 1 J/m² too low. So the least change is supported only for a change of metal. A single contact angle, fitted to all pairs, does better, at 0.60. Pairs that reacted in the laboratory were left out, though some are allowed here, such as Ti on MgO. The angle was not scored, and the height and the barrier are unchecked. Three pairs that were found later, on Y₂O₃ and BaTiO₃, were missed by 0.4 to 0.6 J/m², and leave those figures nearly as they are. Only 16 of the listed crystals were compared, so the rest are unchecked, as are films of Sb, Bi and compounds.", "properties": {"work of adhesion": {"bar": "missed, with an error in a change of 0.73 J/m² where at most 0.45 was allowed, and 73% of signs right where 80% were needed", "least_change_taken_as_resolved": "0.8 J/m²"}}, "failed": {"a work of adhesion's change between two substrates": "an error in a change of 0.68 J/m², against a bar of 0.45 and 0.60 for predicting no change"}}, "work_of_adhesion_J_per_m2": 0.89, "work_to_part_J_per_m2": 0.89, "work_to_part_before_sides_relax_J_per_m2": 1.17, "work_to_part_by_PET_MAD_J_per_m2": 0.73, "given_back_as_sides_relax_J_per_m2": {"film": 0.11, "ceramic": 0.17}, "contact_angle_degrees": 129, "metal_surface_energy_J_per_m2": 2.4, "ceramic_surface_energy_mean_of_both_faces_J_per_m2": 0.47, "first_layer_above_highest_ceramic_atom_angstrom": 2.01, "first_layer_to_nearest_ceramic_atom": {"Ti–Na": {"least_angstrom": 3.07, "mean_angstrom": 3.4, "film_atoms": 18, "film_atoms_near_the_least": 9, "near_means_within_angstrom": 0.35}, "Ti–Cl": {"least_angstrom": 2.54, "mean_angstrom": 3.1, "film_atoms": 18, "film_atoms_near_the_least": 12, "near_means_within_angstrom": 0.35}}, "in_the_top_angstrom_of_a_cell_of_the_bare_face": "1 Cl and 1 Na", "area_angstrom2": 131.5, "film_principal_strains": [0.0214, -0.0367], "angle_as_laid_between_film_shortest_in_plane_bond_and_face_shortest_repeat_degrees": 18.1, "k_mesh": [3, 2, 1], "electron_barrier_with_HSE06_edges_eV": 1.17, "ceramic_HSE06_gap_on_its_mesh_eV": 6.65, "barrier_range_over_the_middle_atoms_eV": 0.45, "barrier_definition": "The bulk's HSE06 conduction edge, lined up on the electrostatic potential at the slab's middle atoms, less the slab's r²SCAN+rVV10 Fermi level. The range is the span of those atoms' line-ups. That span is between single sites of a thin, relaxed slab, and isn't the mean's error. In 173 test designs the innermost atoms alone moved the mean by at most about 0.25 eV.", "bulk_HSE06_and_r2SCAN_edges_seconds_on_16_CPUs": 3, "structure_relaxed_by_PET_MAD": {"cell_angstrom": [[-7.873, 0.0, 0.0], [-3.937, -16.702, 0.0], [0.0, 0.0, 28.738]], "elements": ["Na", "Na", "Na", "Na", "Na", "Na", "Cl", "Cl", "Cl", "Cl", "Cl", "Cl", "Na", "Na", "Na", "Na", "Na", "Na", "Cl", "Cl", "Cl", "Cl", "Cl", "Cl", "Na", "Na", "Na", "Na", "Na", "Na", "Cl", "Cl", "Cl", "Cl", "Cl", "Cl", "Na", "Na", "Na", "Na", "Na", "Na", "Cl", "Cl", "Cl", "Cl", "Cl", "Cl", "Na", "Na", "Na", "Na", "Na", "Na", "Cl", "Cl", "Cl", "Cl", "Cl", "Cl", "Ti", "Ti", "Ti", "Ti", "Ti", "Ti", "Ti", "Ti", "Ti", "Ti", "Ti", "Ti", "Ti", "Ti", "Ti", "Ti", "Ti", "Ti", "Ti", "Ti", "Ti", "Ti", "Ti", "Ti", "Ti", "Ti", "Ti", "Ti", "Ti", "Ti", "Ti", "Ti", "Ti", "Ti", "Ti", "Ti", "Ti", "Ti", "Ti", "Ti", "Ti", "Ti", "Ti", "Ti", "Ti", "Ti", "Ti", "Ti", "Ti", "Ti", "Ti", "Ti", "Ti", "Ti", "Ti", "Ti", "Ti", "Ti", "Ti", "Ti", "Ti", "Ti", "Ti", "Ti", "Ti", "Ti", "Ti", "Ti", "Ti", "Ti", "Ti", "Ti"], "positions_angstrom": [[-5.91, -8.346, 5.679], [-5.91, -2.779, 5.679], [-1.974, -8.346, 5.679], [-1.974, -2.779, 5.679], [-5.91, -13.913, 5.679], [-9.847, -13.913, 5.679], [-5.898, -11.135, 5.5], [-5.898, -5.568, 5.5], [-9.835, -11.135, 5.5], [-1.961, -5.568, 5.5], [-1.961, -0.0, 5.5], [-5.898, -0.0, 5.5], [-7.864, -11.132, 7.423], [-7.864, -5.565, 7.423], [-3.927, -11.132, 7.423], [-3.927, -5.565, 7.423], [-7.864, -16.699, 7.423], [-11.8, -16.699, 7.423], [-7.873, -8.351, 7.505], [-7.873, -2.783, 7.505], [-3.937, -8.351, 7.505], [-3.937, -2.783, 7.505], [-7.873, -13.918, 7.505], [-3.937, -13.918, 7.505], [-5.905, -8.351, 9.481], [-5.905, -2.784, 9.481], [-1.968, -8.351, 9.481], [-1.968, -2.784, 9.481], [-5.905, -13.918, 9.481], [-9.842, -13.918, 9.481], [-5.905, -11.134, 9.481], [-5.905, -5.567, 9.481], [-9.842, -11.134, 9.481], [-1.968, -5.567, 9.481], [-1.968, 0.0, 9.481], [-5.905, 0.0, 9.481], [-7.827, -11.13, 11.324], [-7.829, -5.562, 11.398], [-3.992, -11.15, 11.382], [-3.977, -5.58, 11.327], [-7.914, -16.708, 11.314], [-3.884, -16.702, 11.41], [-7.908, -8.323, 11.5], [-7.938, -2.815, 11.523], [-3.879, -8.34, 11.497], [-3.919, -2.817, 11.458], [-7.87, -13.914, 11.517], [-3.924, -13.919, 11.518], [-5.87, -8.326, 13.39], [-5.938, -2.828, 13.401], [-1.959, -8.452, 13.497], [-2.074, -2.717, 13.478], [-5.928, -13.718, 13.508], [-9.794, -14.123, 13.499], [-5.97, -10.998, 13.282], [-5.756, -5.563, 13.534], [-10.395, -11.304, 14.306], [-1.429, -5.644, 14.241], [-1.423, 0.151, 14.165], [-5.808, -0.15, 13.3], [-10.222, -6.971, 16.292], [-7.324, -6.04, 15.935], [-12.528, -5.069, 15.89], [-10.813, -9.646, 16.32], [-7.895, -8.871, 16.456], [-12.934, -7.947, 16.455], [-11.525, -12.622, 16.248], [-8.614, -11.589, 16.156], [-13.789, -10.749, 15.828], [-12.144, -15.277, 16.229], [-9.261, -14.535, 16.557], [-14.292, -13.499, 16.583], [-12.822, -18.093, 16.262], [-9.828, -17.172, 15.845], [-15.024, -16.248, 16.027], [-13.461, -20.782, 16.315], [-10.583, -20.018, 16.533], [-15.635, -19.078, 16.448], [-11.332, -8.049, 18.595], [-8.526, -7.069, 18.444], [-13.649, -6.084, 18.365], [-12.13, -10.841, 18.363], [-9.236, -9.938, 18.537], [-14.172, -8.979, 18.605], [-12.578, -13.629, 18.593], [-9.831, -12.631, 18.468], [-14.915, -11.652, 18.467], [-13.452, -16.357, 18.391], [-10.604, -15.54, 18.56], [-15.535, -14.568, 18.675], [-13.959, -19.16, 18.568], [-11.16, -18.21, 18.479], [-16.28, -17.23, 18.409], [-10.851, -5.241, 18.385], [-11.917, -21.095, 18.563], [-16.814, -20.118, 18.633], [-10.176, -6.91, 20.925], [-7.333, -5.982, 20.925], [-12.363, -5.054, 20.925], [-10.832, -9.693, 20.925], [-7.989, -8.766, 20.925], [-13.019, -7.838, 20.925], [-11.488, -12.477, 20.925], [-8.645, -11.549, 20.925], [-13.675, -10.621, 20.925], [-12.144, -15.26, 20.925], [-9.301, -14.333, 20.925], [-14.331, -13.405, 20.925], [-12.8, -18.044, 20.925], [-9.957, -17.116, 20.925], [-14.988, -16.188, 20.925], [-13.457, -20.828, 20.925], [-10.614, -19.9, 20.925], [-15.644, -18.972, 20.925], [-11.343, -8.147, 23.238], [-8.5, -7.219, 23.238], [-13.53, -6.291, 23.238], [-11.999, -10.93, 23.238], [-9.156, -10.003, 23.238], [-14.186, -9.075, 23.238], [-12.655, -13.714, 23.238], [-9.812, -12.786, 23.238], [-14.842, -11.858, 23.238], [-13.311, -16.498, 23.238], [-10.468, -15.57, 23.238], [-15.498, -14.642, 23.238], [-13.967, -19.281, 23.238], [-11.124, -18.353, 23.238], [-16.154, -17.426, 23.238], [-10.686, -5.363, 23.238], [-11.78, -21.137, 23.238], [-16.81, -20.209, 23.238]]}, "structure_relaxed_by_DFT": {"cell_angstrom": [[-7.873, 0.0, 0.0], [-3.937, -16.702, 0.0], [0.0, 0.0, 28.738]], "elements": ["Na", "Na", "Na", "Na", "Na", "Na", "Cl", "Cl", "Cl", "Cl", "Cl", "Cl", "Na", "Na", "Na", "Na", "Na", "Na", "Cl", "Cl", "Cl", "Cl", "Cl", "Cl", "Na", "Na", "Na", "Na", "Na", "Na", "Cl", "Cl", "Cl", "Cl", "Cl", "Cl", "Na", "Na", "Na", "Na", "Na", "Na", "Cl", "Cl", "Cl", "Cl", "Cl", "Cl", "Na", "Na", "Na", "Na", "Na", "Na", "Cl", "Cl", "Cl", "Cl", "Cl", "Cl", "Ti", "Ti", "Ti", "Ti", "Ti", "Ti", "Ti", "Ti", "Ti", "Ti", "Ti", "Ti", "Ti", "Ti", "Ti", "Ti", "Ti", "Ti", "Ti", "Ti", "Ti", "Ti", "Ti", "Ti", "Ti", "Ti", "Ti", "Ti", "Ti", "Ti", "Ti", "Ti", "Ti", "Ti", "Ti", "Ti", "Ti", "Ti", "Ti", "Ti", "Ti", "Ti", "Ti", "Ti", "Ti", "Ti", "Ti", "Ti", "Ti", "Ti", "Ti", "Ti", "Ti", "Ti", "Ti", "Ti", "Ti", "Ti", "Ti", "Ti", "Ti", "Ti", "Ti", "Ti", "Ti", "Ti", "Ti", "Ti", "Ti", "Ti", "Ti", "Ti"], "positions_angstrom": [[-5.91, -8.346, 5.679], [-5.91, -2.779, 5.679], [-1.974, -8.346, 5.679], [-1.974, -2.779, 5.679], [-5.91, -13.913, 5.679], [-9.847, -13.913, 5.679], [-5.898, -11.135, 5.5], [-5.898, -5.568, 5.5], [-9.835, -11.135, 5.5], [-1.961, -5.568, 5.5], [-1.961, -0.0, 5.5], [-5.898, -0.0, 5.5], [-7.864, -11.132, 7.423], [-7.864, -5.565, 7.423], [-3.927, -11.132, 7.423], [-3.927, -5.565, 7.423], [-7.864, -16.699, 7.423], [-11.8, -16.699, 7.423], [-7.873, -8.351, 7.505], [-7.873, -2.783, 7.505], [-3.937, -8.351, 7.505], [-3.937, -2.783, 7.505], [-7.873, -13.918, 7.505], [-3.937, -13.918, 7.505], [-5.905, -8.351, 9.481], [-5.905, -2.784, 9.481], [-1.968, -8.351, 9.481], [-1.968, -2.784, 9.481], [-5.905, -13.918, 9.481], [-9.842, -13.918, 9.481], [-5.905, -11.134, 9.481], [-5.905, -5.567, 9.481], [-9.842, -11.134, 9.481], [-1.968, -5.567, 9.481], [-1.968, 0.0, 9.481], [-5.905, 0.0, 9.481], [-7.855, -11.129, 11.385], [-7.819, -5.558, 11.524], [-3.954, -11.135, 11.461], [-3.945, -5.571, 11.42], [-7.876, -16.693, 11.383], [-3.922, -16.7, 11.48], [-7.906, -8.326, 11.443], [-7.906, -2.804, 11.447], [-3.876, -8.335, 11.429], [-3.884, -2.799, 11.416], [-7.873, -13.91, 11.453], [-3.937, -13.91, 11.454], [-5.856, -8.272, 13.389], [-5.867, -2.815, 13.382], [-1.933, -8.453, 13.444], [-2.003, -2.702, 13.432], [-5.915, -13.733, 13.471], [-9.845, -14.085, 13.45], [-5.962, -10.974, 13.266], [-5.769, -5.537, 13.524], [-10.344, -11.305, 14.188], [-1.43, -5.648, 14.156], [-1.445, 0.143, 14.09], [-5.825, -0.132, 13.268], [-10.232, -6.985, 16.255], [-7.326, -5.995, 15.938], [-12.56, -4.988, 15.966], [-10.871, -9.643, 16.253], [-7.946, -8.78, 16.369], [-12.978, -7.922, 16.411], [-11.552, -12.57, 16.202], [-8.592, -11.527, 16.168], [-13.822, -10.7, 15.786], [-12.2, -15.237, 16.203], [-9.327, -14.432, 16.455], [-14.283, -13.373, 16.484], [-12.86, -18.082, 16.246], [-9.838, -17.038, 15.802], [-15.046, -16.118, 16.072], [-13.578, -20.771, 16.248], [-10.647, -19.843, 16.406], [-15.688, -18.997, 16.362], [-11.339, -8.063, 18.53], [-8.52, -7.027, 18.393], [-13.682, -6.119, 18.347], [-12.192, -10.846, 18.31], [-9.257, -9.926, 18.438], [-14.218, -9.018, 18.503], [-12.585, -13.625, 18.53], [-9.863, -12.597, 18.41], [-14.941, -11.665, 18.454], [-13.471, -16.359, 18.372], [-10.621, -15.539, 18.49], [-15.538, -14.549, 18.529], [-13.991, -19.166, 18.494], [-11.138, -18.156, 18.415], [-16.311, -17.233, 18.357], [-10.908, -5.283, 18.343], [-11.9, -21.076, 18.399], [-16.85, -20.154, 18.504], [-10.172, -6.953, 20.845], [-7.329, -6.025, 20.845], [-12.359, -5.098, 20.845], [-10.828, -9.737, 20.845], [-7.985, -8.809, 20.845], [-13.015, -7.881, 20.845], [-11.484, -12.52, 20.845], [-8.641, -11.593, 20.845], [-13.672, -10.665, 20.845], [-12.141, -15.304, 20.845], [-9.298, -14.376, 20.845], [-14.328, -13.448, 20.845], [-12.797, -18.088, 20.845], [-9.954, -17.16, 20.845], [-14.984, -16.232, 20.845], [-13.453, -20.871, 20.845], [-10.61, -19.943, 20.845], [-15.64, -19.016, 20.845], [-11.339, -8.19, 23.158], [-8.496, -7.262, 23.158], [-13.526, -6.335, 23.158], [-11.995, -10.974, 23.158], [-9.152, -10.046, 23.158], [-14.182, -9.118, 23.158], [-12.651, -13.758, 23.158], [-9.808, -12.83, 23.158], [-14.838, -11.902, 23.158], [-13.307, -16.541, 23.158], [-10.464, -15.613, 23.158], [-15.494, -14.685, 23.158], [-13.963, -19.325, 23.158], [-11.12, -18.397, 23.158], [-16.15, -17.469, 23.158], [-10.683, -5.407, 23.158], [-11.776, -21.18, 23.158], [-16.806, -20.253, 23.158]]}, "notes_on_the_results": {"warnings": ["The ceramic's top, from which the height is taken, is at its highest Cl, and 0.75 Å above the bare face's. Of the atoms in its outer 1 Å, 3 of 6 Cl have risen by 0.65 to 0.76 Å, 6 of 6 Na have risen by 0.10 to 0.19 Å and 2 of 6 Cl have sunk by 0.16 Å. The rest have kept their heights within 0.1 Å."]}, "run_times": ["search of a film's placings with PET-MAD (132 atoms): 114 s on 16 vCPUs (AMD EPYC).", "r²SCAN+rVV10 relaxation of a slab, 5 runs (60 to 132 atoms): 64 to 1,429 s each on 16 vCPUs (AMD EPYC, Intel Xeon).", "r²SCAN+rVV10 levels of a slab (132 atoms): 142 s on 16 vCPUs (AMD EPYC)."]}